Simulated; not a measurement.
{"formula": "NbMo2Te2Se4", "space_group": "P3m1", "property": "magnetic moments under pressure", "method": {"name": "r²SCAN+rVV10, from cells of slightly less and more volume with the shape and atoms relaxed, at 0 K", "program": "dft", "known_error": "In our tests of r²SCAN on three strongly magnetic metals, the net moment's fall with pressure was within 12% of the measured one in two of them, but three times too small in YFe₂, and in 29 crystals whose d ln m/d ln V was 1 or more, another meta-GGA found no magnetic order in half, and typically differed by a factor of two in the rest."}, "notes": ["Its molecules, chains or layers are only weakly bound to one another, so the modulus, and any slope per GPa, is rough.", "The values leave out spin–orbit coupling.", "The remaining notes are on the crystal's structure and ground state.", "r²SCAN+rVV10 can give a metal moments that are too large, or that the real one lacks, and can choose the wrong order."], "caution": "Some of these results are doubtful; see the notes after them.", "values": {"log_moment_slope_with_log_volume": -0.02, "hydrostatic_bulk_modulus_GPa": 33.0}, "structure": {"cell": {"a": 3.385, "c": 21.088}, "sites": [["Nb", "1a", 0, 0, 0], ["Mo", "1a", 0, 0, 0.361], ["Mo", "1b", "1/3", "2/3", 0.668], ["Te", "1b", "1/3", "2/3", 0.094], ["Te", "1b", "1/3", "2/3", 0.906], ["Se", "1a", 0, 0, 0.5906], ["Se", "1a", 0, 0, 0.7454], ["Se", "1b", "1/3", "2/3", 0.2836], ["Se", "1b", "1/3", "2/3", 0.4383]], "relaxed_in": "r²SCAN+rVV10", "starting_structure": "a calculated one from the Alexandria database"}, "ground_state": {"method": "r²SCAN+rVV10", "program": "dft", "energy_above_hull_meV_per_atom": 81, "magnetic_order": "ferromagnetic", "kind_of_order_is_decided_in_this_method": false}, "notes_on_the_results": {"notes": ["With 2% less and more volume (steps of 0.02 in ln V), and the shape and atoms relaxed, in the same magnetic order, the pressure changes by +0.75 and −0.57 GPa, which is a bulk modulus of 33.0 GPa. Each 1% of volume changes a by 0.14% and c by 0.73%.", "The integral of the spin density's size, which is 0.10 μB per atom, changes by −0.01% when squeezed and by −0.10% when stretched, so d ln m/d ln V is −0.02. The net moment changes by 0.000 and −0.001 μB per formula unit.", "Its elastic constants didn't settle whether the structure is mechanically stable, and these results are for it with its symmetry kept.", "The remaining notes are on the crystal's structure and ground state.", "The magnetic order is undecided, since the lowest states are too close to rank with confidence."]}, "run_times": {"this_property": ["r²SCAN+rVV10 relaxation in a fixed cell, 5 runs (9 atoms, 450 k-points, spin-polarised): from 31 s (1 step) to 1.8 min (4 steps) on 16 vCPUs (Intel Xeon), summing to 6.3 min."]}}